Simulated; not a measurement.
{"formula": "Ca3RhO6", "space_group": "R-3", "property": "Bader charges", "method": {"name": "r²SCAN, with Bader's analysis of the density", "program": "our DFT code", "known_error": "In our tests on over 100 crystals, our DFT code's and VASP's mean charges of an element differed by 0.01 e in the median, and by about 0.3 e at most, in perchlorates, where our DFT code's match a calculation with all the electrons."}, "notes": ["A Bader charge is not an oxidation state: in a salt it's usually smaller, and in an alloy it also counts how the atoms share the space.", "Our own script averages the atoms' charges, and gives any maximum of the density on a bond between two like atoms of a non-metal or metalloid to those atoms.", "The remaining notes are on the crystal's structure and ground state.", "r²SCAN can choose the wrong magnetic order, or give one to a crystal that really has none."], "caution": "The crystal's structure or ground state is in some doubt; see the notes after the results.", "values": {"mean_charges_e": {"Ca": 1.59, "Rh": 2.02, "O": -1.13}, "mean_basin_volumes_Å3": {"Ca": 12.0, "Rh": 9.7, "O": 15.2}}, "structure": {"cell": {"a": 9.345, "c": 10.866}, "sites": [["Ca", "18f", 0.0431, 0.2699, 0.2023], ["Rh", "3a", 0, 0, 0], ["Rh", "3b", 0, 0, 0.5], ["O", "18f", 0.0265, 0.1857, 0.4029], ["O", "18f", 0.0275, 0.1793, 0.896]], "relaxed_in": "r²SCAN", "starting_structure": "a calculated one from the Alexandria database"}, "ground_state": {"method": "r²SCAN", "program": "our DFT code", "energy_above_hull_meV_per_atom": 35, "magnetic_order": "ferrimagnetic"}, "notes_on_the_results": {"notes": ["The remaining notes are on the crystal's structure and ground state.", "Without a U, the gap in r²SCAN of a compound with moments on an open d shell can be several times too narrow.", "The ground state leaves out spin–orbit coupling, which is strong on Rh, and can change or remove the moments, and with them the order and any gap."]}, "run_times": {"this_property": ["Our DFT code, r²SCAN single point with Bader charges (20 atoms, 128 k-points, spin-polarised): 19 s on 16 vCPUs (AMD EPYC)."]}}